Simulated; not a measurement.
{"formula": "Sr2(SeO4)F2", "space_group": "C2/c", "property": "electric field gradients and quadrupole couplings", "method": {"name": "r²SCAN", "program": "dft", "known_error": "In our tests on 74 crystals, 83 quadrupole couplings of various elements lay typically 10% from the measured ones, and within 25% four times in five, though small ones can be far off."}, "notes": ["The gradients are for atoms at rest. Vzz is the tensor's principal value of largest size. A coupling is the size of eQVzz/h, for the isotope's tabulated quadrupole moment Q (Stone, IAEA, INDC(NDS)-0833, 2021). A site's number counts its element's sites in the structure's order.", "The remaining notes are on the crystal's structure and ground state.", "The gap in r²SCAN is typically 20 to 30% too narrow, by our tests."], "caution": "Some of these results are doubtful; see the notes after them.", "values": {"sites": {"Sr": {"Vzz_1e21_V_per_m2": 1.81, "asymmetry": 0.9, "isotope": "87Sr", "quadrupole_coupling_size_MHz": 13.4, "highest_NQR_line_MHz": 2.07}, "Se": {"Vzz_1e21_V_per_m2": 1.66, "asymmetry": 0.51}, "O1": {"Vzz_1e21_V_per_m2": 16.8, "asymmetry": 0.17, "Vzz_axis": "towards a neighbouring Se", "isotope": "17O", "quadrupole_coupling_size_MHz": 10.4, "highest_NQR_line_MHz": 3.11}, "O2": {"Vzz_1e21_V_per_m2": 17.2, "asymmetry": 0.02, "Vzz_axis": "towards a neighbouring Se", "isotope": "17O", "quadrupole_coupling_size_MHz": 10.7, "highest_NQR_line_MHz": 3.2}, "F": {"Vzz_1e21_V_per_m2": -1.46, "asymmetry": 0.78}}}, "structure": {"cell": {"a": 13.871, "b": 4.566, "c": 8.744, "beta": 109.37}, "sites": [["Sr", "8f", 0.1635, 0.0221, 0.0796], ["Se", "4e", 0, 0.4562, 0.25], ["O", "8f", 0.0017, 0.2407, 0.4024], ["O", "8f", 0.1041, 0.343, 0.8021], ["F", "8f", 0.2452, 0.463, 0.6229]], "relaxed_in": "r²SCAN", "starting_structure": "a guess, made by putting other elements into another crystal's structure, and relaxing or resizing it with learned potentials"}, "ground_state": {"method": "r²SCAN", "program": "dft", "energy_above_hull_meV_per_atom": 2, "magnetic_order": "none"}, "notes_on_the_results": {"notes": ["By Löwdin's projections, O1's p orbital along the axis of Vzz holds 1.37 electrons, and the two across it 1.80 each on average; O2's p orbital along the axis of Vzz holds 1.35 electrons, and the two across it 1.79 each on average. These counts move charge from anions to cations, so they compare only between sites with like neighbours, and to about 0.03 electron. In our tests such counts followed large changes of a gradient, but not always those of about 10%.", "Where the asymmetry is near 1, Vzz's sign and axis say little."]}, "run_times": {"this_property": ["r²SCAN single point with electric field gradients (18 atoms, 144 k-points): 7 s on 16 vCPUs (AMD EPYC).", "r²SCAN single point (18 atoms, 144 k-points): 9 s on 16 vCPUs (AMD EPYC).", "Together these used 4.3 vCPU-minutes."]}}